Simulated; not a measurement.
{"formula": "Sc3Pd2", "space_group": "P4/mmm", "property": "magnetic ground state among collinear orders", "method": {"name": "r²SCAN", "program": "dft", "known_error": "On metals with no moment on V to Ni or in an f shell in our tests, it told rightly whether a magnet has a net moment or is an antiferromagnet in 4 of 7, gave moments to 7 of 18 that have no magnetic order, and made weak magnets' moments several times too large. Its competing phases and elements may have used any of our builds. Put on one zero, their energies agreed within 0.13 meV per atom in nine of ten, but about one magnetic run in fifty ended in another state."}, "notes": ["The moments are spins alone, and a site's is that within a sphere whose radius is about 0.4 of its atom's shortest bond.", "A label such as Sc2 counts that element's sites, in the structure's order.", "r²SCAN can give a metal moments that are too large, or that the real one lacks, and can choose the wrong order."], "caution": "Some of these results are doubtful; see the notes after them.", "structure": {"cell": {"a": 3.302, "c": 17.754}, "sites": [["Sc", "1a", 0, 0, 0], ["Sc", "1d", 0.5, 0.5, 0.5], ["Sc", "2g", 0, 0, 0.1854], ["Sc", "2g", 0, 0, 0.369], ["Pd", "2h", 0.5, 0.5, 0.0937], ["Pd", "2h", 0.5, 0.5, 0.2788]], "relaxed_in": "r²SCAN", "starting_structure": "a calculated one from the Alexandria database"}, "values": {"magnetic_order": "antiferromagnetic", "kind_of_order_is_decided_in_this_method": true, "net_moment_μB_per_formula_unit": 0.0, "site_moments_μB": {"Sc2": [0.75, -0.75], "Sc4": [0.27, -0.27], "Pd2": [0.04, -0.04]}, "list_of_orders": [{"order": "the ground state's order (spins opposed in none of the Sc2–Sc2 pairs at 3.29 Å, none of the Sc4–Sc4 pairs at 3.29 Å and all at 13.17 Å)", "energy_meV_per_magnetic_atom": -14.3}, {"order": "parallel spins", "energy_meV_per_magnetic_atom": 0}, {"order": "spins opposed in 1/4 of the Sc2–Sc2 pairs at 3.29 Å and none of the Sc4–Sc4 pairs at 3.29 Å (0.3 to 0.6 μB on only 2/3 of the Sc)", "energy_meV_per_magnetic_atom": 36}]}, "ground_state": {"method": "r²SCAN", "program": "dft", "energy_above_hull_meV_per_atom": 49}, "notes_on_the_results": {"notes": ["By their coarse meshes of k-points, the list's energies can be several meV off.", "Spins are parallel out to 16.84 Å, and opposed in all of the Sc2–Sc2 pairs at 17.75 Å and in none at 17.78 Å. That leaves out the Sc atoms with smaller moments. The spins form alternating (001) layers, 17.8 Å apart.", "This is the lowest state found from 15 collinear starts. The list's distances and energies, per magnetic atom, are from rougher runs with fewer k-points, on the structure relaxed from parallel spins. With the two compared states relaxed and with the full k-points, this state lies 10.6 meV per magnetic atom below parallel spins. The list leaves out further states, from +56 up. The atoms that count as magnetic here are 1/6 of the Sc."]}}